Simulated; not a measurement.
{"step": "chd* → cyclo[CH2CHCHCHCHCH]* + H*", "abbreviations": {"chd": "1,3-cyclohexadiene, C6H8"}, "face": "Cu(111)", "about": "Part of a network of reactions for the thermal atomic layer deposition of Cu on itself. The slab was cut from the crystal at rev-vdW-DF2's lattice (a = 3.608 Å), and is 6.2 Å thick, with its lowest 50% of atoms held. In rev-vdW-DF2's tests of this slab with Cl, CO and an adatom, a finer k-mesh than the energies' moved an energy of adsorption by up to 0.02 eV (1.4%), a wider cell (where the site was the same) by 0.03 eV (2.2%), and more held layers by 0.04 eV (3.0%), where the percentages are of those energies' mean size.", "method": "Plane-wave PAW DFT in our DFT code. rev-vdW-DF2 made the structures and vibrations, from starts that learned potentials proposed, and r²SCAN+rVV10, optB88-vdW and RPBE are single points on those structures. optB88-vdW is close kin to rev-vdW-DF2, so their agreement shows little, and RPBE has no dispersion, so it binds large fragments too weakly. A star marks what is adsorbed. Each fragment is alone in its cell on a clean face, where a film that grows is crowded and rough. Energies are electronic, with no zero-point energy unless they say so. The slab is Cu64, with its lowest 32 atoms held, in a cell of 0.90 nm² by 22.5 Å, with a dipole correction. Its k-mesh is 2×2 shifted for structures and 4×4 shifted for energies, which are extrapolated from a Gaussian smearing of 0.2 eV. Each energy had a search for lower electronic states. rev-vdW-DF2's also tested for a magnet, and the other methods have spin only where it found one. Wavenumbers are with the slab held still, so by the reduced mass the stretch of a bond to one of its atoms is too low, by up to about half where that atom is much the lighter. Reactants and products are each at their lowest found, and apart, from runs that aren't among those timed here. Free molecules and solids were relaxed in rev-vdW-DF2 too, in cells and meshes of their own, and each method has one cutoff for them and the slab. Atoms count as bonded within 1.22 times the sum of their covalent radii plus 0.1 Å, and hollows of different stacking aren't told apart.", "search": "The learned potential PET-MAD began 18 scans and 40 guesses with the bonds half made, and refined the lowest, which it also tried at 24 other places. Another learned potential climbed from 32 copies of the lowest tops. DFT tried 2 of the lowest paths, and a lower one may exist. Moves between sites and conformers are taken to be faster than the step. One calculator jumped between all these structures, which is the likely cause of any warning on its trajectory's energy.", "known_errors": ["Against 15 barriers of small molecules on Ru, Rh, Ir and NiAl, derived from measurements (three are those of functionals that match molecular beams, one of them RPBE), the mean absolute error was 0.41 eV (46% of the mean size) in rev-vdW-DF2, 0.50 (55%) in r²SCAN+rVV10, 0.35 (39%) in optB88-vdW and 0.16 (18%) in RPBE. On average rev-vdW-DF2 put the 7 from the gas 0.56 eV (77%) too low, the 5 splittings on the surface 0.29 eV (31%) too low and the 3 recombinations 0.28 eV (22%) too high. In rev-vdW-DF2, 29 differences between them of over 0.2 eV (0.87 on average) were 58% off, and 86% had the right sign. So rev-vdW-DF2 missed our pass mark (0.2 eV and 25%, with differences under 50% off and 85% right in sign). RPBE met it. Trends between faces are barely tested. No measured case had a halogen, a precursor or a large ligand, or was on Mo or a silicide.", "A random 162 steps were searched again on PET-MAD alone, about three times as hard and from another seed. In rev-vdW-DF2 its top was over 0.1 eV lower (about 14% of a typical barrier) in 24, and that much higher in 11. Only 10 of the lower ones were converged saddles that lead to the products, and those were at most 0.5 eV lower.", "As a test of the program alone, VASP made r²SCAN+rVV10 single points on the same structures for 1099 steps of smaller fragments without spin. Its barriers differed from our DFT code's by a mean 0.004 eV (0.6% of their mean size), and by at most 0.03."], "outcome": "The top is a saddle that was converged on DFT's forces, with a negative curvature along its mode. DFT relaxations from its two sides gave the structures before and after it. Those could stop at 0.05 eV/Å, so either may be a shelf and no true minimum.", "top_above_the_reactants_eV": {"rev-vdW-DF2": 0.7, "r²SCAN+rVV10": 0.54, "optB88-vdW": 0.84, "RPBE": 1.06, "range": "0.52 eV, 66% of their mean size (0.30 eV without RPBE)"}, "top_above_the_free_molecule_eV": {"rev-vdW-DF2": 0.01, "r²SCAN+rVV10": -0.46, "optB88-vdW": 0.09, "RPBE": 1.6, "range": "2.06 eV, 381% of their mean size (0.55 eV without RPBE)", "signs": "differ"}, "reaction_energy_eV": {"rev-vdW-DF2": 0.03, "r²SCAN+rVV10": -0.22, "optB88-vdW": 0.16, "RPBE": 0.4, "range": "0.62 eV, 306% of their mean size (0.38 eV without RPBE)", "signs": "differ"}, "rates": {"about": "By transition-state theory, at kT/h over the highest in free energy of the top and the two sides, with no tunnelling, diffusion or count of equivalent paths. Where two fragments meet, a constant is per site, and is to be multiplied by both coverages. The adsorbate's atoms vibrate harmonically on a rigid slab, with imaginary modes and those under 50 cm⁻¹ raised to that, which understates the entropy of what is loosely bound.", "°C": [200, 300, 400], "forward": {"rev-vdW-DF2_zero_point_change_to_the_top_eV": -0.18, "rev-vdW-DF2_prefactor_over_the_top_at_300_°C_per_s": "1.2e+12", "log10_rate_constant_per_s": {"rev-vdW-DF2": [6.5, 7.5, 8.3], "r²SCAN+rVV10": [8.2, 8.9, 9.4], "optB88-vdW": [4.9, 6.2, 7.2], "RPBE": [2.6, 4.3, 5.5], "range": [5.6, 4.6, 3.9], "range_without_RPBE": [3.3, 2.7, 2.2]}}, "backward": {"rev-vdW-DF2_zero_point_change_to_the_top_eV": -0.04, "rev-vdW-DF2_prefactor_over_the_top_at_300_°C_per_s": "1.2e+13", "log10_rate_constant_per_s": {"rev-vdW-DF2": [6.4, 7.6, 8.5], "r²SCAN+rVV10": [5.4, 6.8, 7.8], "optB88-vdW": [6.1, 7.4, 8.3], "RPBE": [6.4, 7.6, 8.5], "range": [1.0, 0.8, 0.7], "range_without_RPBE": [1.0, 0.8, 0.7]}}, "from_the_gas": {"about": "Of an ideal gas that is trapped at every collision, and then either leaves or takes this step, on 15 sites a nm².", "collisions_per_site_and_s_at_10_Pa": [9000.0, 8200.0, 7600.0], "log10_chance_per_collision": {"rev-vdW-DF2": [-2.9, -3.1, -3.1], "r²SCAN+rVV10": [0.0, 0.0, -0.2], "optB88-vdW": [-3.9, -3.8, -3.8], "RPBE": [-19.9, -17.1, -15.0], "range": [19.9, 17.1, 14.8], "range_without_RPBE": [3.9, 3.8, 3.6]}}}, "in_rev-vdW-DF2": {"apart": {"chd*": "C to 1 Cu", "cyclo[CH2CHCHCHCHCH]*": "C to 1 Cu (×3)", "H*": "H to 3 Cu"}, "along_the_path": {"before": {"eV_against_the_top_on_the_structures_mesh": -0.74, "parting_C10–H11_Å": 1.12, "bonded": "C to 1 Cu"}, "top": {"eV_against_the_top_on_the_structures_mesh": 0.0, "parting_C10–H11_Å": 1.58, "bonded": "C to 1 Cu (×3); H to 1 Cu"}, "after": {"eV_against_the_top_on_the_structures_mesh": -0.42, "parting_C10–H11_Å": 2.54, "bonded": "C to 1 Cu (×3); H to 3 Cu"}}, "at_the_top": {"bonds_to_the_slab_Å": {"C1–Cu(s)": [2.24], "C5–Cu(s)": [2.18], "C10–Cu(s)": [2.35], "H11–Cu(s)": [1.67]}, "own_bonds_Å": {"C1–C3": 1.43, "C3–C5": 1.41, "C5–C7": 1.51, "C7–C10": 1.52, "C1–C13": 1.42, "C10–C13": 1.44}, "bader_charge_e": -0.29, "bader_charges_e": {"C1": -0.11, "C3": -0.09, "C5": -0.12, "C7": 0.06, "C10": -0.08, "C13": -0.09}, "work_function_eV": {"clean": 5.02, "with_it": 3.91}, "d_band_centre_of_the_bonded_atoms_when_clean_eV": -2.44, "largest_move_of_a_slab_atom_Å": 0.16, "wavenumbers_cm-1": "1042i 62 78 88 147 198 215 281 371 513 540 545 639 689 742 833 838 864 903 931 949 986 1029 1061 1117 1126 1162 1259 1298 1324 1363 1383 1403 1415 1456 2833 2952 3006 3036 3053 3058 3074", "structure_Å": "C1 0.00 0.00 2.26; H2 -0.95 0.50 2.49; C3 1.21 0.76 2.22; H4 1.15 1.86 2.25; C5 2.47 0.13 2.30; H6 3.34 0.77 2.50; C7 2.51 -1.27 2.87; H8 2.44 -1.19 3.98; H9 3.46 -1.77 2.65; C10 1.33 -2.11 2.40; H11 2.01 -2.73 1.12; H12 1.26 -3.11 2.82; C13 0.07 -1.42 2.30; H14 -0.85 -1.99 2.42; Cu(s) -0.40 0.18 0.07; Cu(s) 2.25 0.23 0.14; Cu(s) 0.86 -2.08 0.10"}}, "notes": ["In RPBE the reactant lies above the free molecule at this structure, so that method's rates here mean little.", "No barrier was sought between the gas and its adsorbed state."], "run_times": ["a search for a fragment's poses with the learned potential PET-MAD (78 atoms): 699 s on 16 vCPUs (Intel Xeon).", "a search for a step's saddles with the learned potential PET-MAD (78 atoms): 928 s on 16 vCPUs (Intel Xeon).", "rev-vdW-DF2 search for a saddle and its ends in our DFT code, with the learned potential PET-MAD choosing the steps (78 atoms): 892 s on 16 vCPUs (Intel Xeon).", "rev-vdW-DF2 relaxation of a slab in our DFT code (64 atoms): 33 s on 16 vCPUs (AMD EPYC).", "rev-vdW-DF2 single point on a slab in our DFT code, with a search for lower electronic states, 3 runs (64 to 78 atoms): 61 to 897 s each on 16 vCPUs (AMD EPYC, Intel Xeon).", "r²SCAN+rVV10 single point on a slab in our DFT code, with a search for lower electronic states, 2 runs (64 to 78 atoms): 156 to 227 s each on 16 vCPUs (AMD EPYC).", "optB88-vdW single point on a slab in our DFT code, with a search for lower electronic states, 2 runs (64 to 78 atoms): 51 to 66 s each on 16 vCPUs (AMD EPYC).", "RPBE single point on a slab in our DFT code, with a search for lower electronic states, 2 runs (64 to 78 atoms): 42 to 77 s each on 16 vCPUs (AMD EPYC, Intel Xeon).", "searches for saddles and their ends with a learned potential, and not DFT (78 atoms): 12 s on one shared H100.", "rev-vdW-DF2 force constants of an adsorbate by finite differences in our DFT code, 3 runs (78 atoms): 471 to 1,440 s each on 16 vCPUs (AMD EPYC, Intel Xeon)."]}